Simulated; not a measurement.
{"formula": "RbKFe2Cl6", "space_group": "C2/c", "property": "altermagnetism and spin splitting", "method": {"name": "r²SCAN+U+rVV10 (U = 2.5 eV on Fe)", "program": "dft", "known_error": "Its classing of a given order agreed with a second analysis for all 137 antiferromagnets in our tests, so it is as sure as the calculated order and structure."}, "notes": ["These values belong to the calculated collinear order, which may well not be the real one, and another order would have others.", "The remaining notes are on the crystal's structure and ground state.", "In our tests on five chlorides and bromides, the gap in r²SCAN with a U was up to 1.5 eV too narrow.", "r²SCAN+U+rVV10 can choose the wrong magnetic order, or give one to a crystal that really has none."], "caution": "Some of these results are doubtful; see the notes after them.", "values": {"is_altermagnet": false, "largest_spin_moment_within_a_sphere_μB": 3.48, "best_other_order_less_best_altermagnet_meV_per_magnetic_atom": -0.5}, "structure": {"cell": {"a": 14.119, "b": 11.843, "c": 7.225, "beta": 102.02}, "sites": [["Rb", "4e", 0, 0.1667, 0.25], ["K", "4e", 0, 0.5982, 0.25], ["Fe", "8f", 0.2207, 0.097, 0.737], ["Cl", "8f", 0.1168, 0.3996, 0.1512], ["Cl", "8f", 0.1503, 0.2619, 0.6248], ["Cl", "8f", 0.1494, 0.0382, 0.0007]], "relaxed_in": "r²SCAN+U+rVV10 (U = 2.5 eV on Fe)", "starting_structure": "a calculated one from the Alexandria database"}, "ground_state": {"method": "r²SCAN+U+rVV10", "program": "dft", "energy_above_hull_meV_per_atom": 88, "magnetic_order": "antiferromagnetic"}, "notes_on_the_results": {"notes": ["In the calculated order, spins are opposed in all of the Fe–Fe pairs at 4.28 Å and in all at 5.17 Å. The real crystal's pattern can be another.", "It isn't an altermagnet, since an inversion takes one spin's atoms to the other's, which makes the two spins' bands the same at every k-point. Of the orders that were searched, the best altermagnet lies within 0.5 meV per Fe of it, which is too close to rank. That compares the best order of each sort on the structure and k-points of the search's rougher runs, and so leaves out what each gains by relaxing.", "The remaining notes are on the crystal's structure and ground state.", "The crystal's relaxation moved far from the starting structure."]}}